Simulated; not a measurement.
{"formula": "Tb2S3", "space_group": "Pnma", "property": "orbital make-up of the electronic states", "method": {"name": "r²SCAN, with Löwdin's projections of the states", "program": "our DFT code", "known_error": "In our tests on 61 crystals, our DFT code and VASP agreed within 0.05 eV on a centre and 1 point on a share nine times in ten, but another choice of orbitals often changes a share by 10 to 60% of itself, and typically moves a centre by 0.1 eV, or by 0.3 for an early metal's d and 0.7 for a metal's p."}, "notes": ["Our DFT code projects the states on free atoms' orbitals, made orthogonal by Löwdin's method, and our own script averages over energy, so counts and shares are approximate.", "A shell's centre is the mean energy of the middle 80% of its filled states, over all its element's atoms, and its marks are the means around their 10% and 90% points. Its count includes its share of the bonds, so a formally empty shell has one too.", "Energies are from the valence-band top, and states are counted down to −17 eV. A shell may have gaps between its marks, so its centre is a mean and needn't be a level. Weight in a distant band can pull a mark far out, and the centre too.", "The shares of the highest filled and the lowest empty state are means over any states that are degenerate with them. Those within 0.3 eV can differ, since a flatter band nearby can outweigh that state.", "The rest of the states lies in shells that aren't named, such as most elements' outer s, or in no orbital, as between the atoms. Most metals' empty p shells aren't projected on, so their neighbours' counts and shares take in part of that weight.", "The d shell of Tb is wide enough to take in part of the neighbours' states, so its weight in the filled states can be too high.", "The remaining notes are on the crystal's structure and ground state.", "Tb is calculated as trivalent, with its 4f electrons held in the core, so their moment and levels are left out. Its PAW file is pslibrary's, regenerated with an added f projector that was set by agreement with VASP."], "caution": "The crystal's structure or ground state is in some doubt; see the notes after the results.", "structure": {"cell": {"a": 7.329, "b": 3.901, "c": 15.232}, "sites": [["Tb", "4c", 0.1406, 0.25, 0.2046], ["Tb", "4c", 0.2659, 0.25, 0.9572], ["S", "4c", 0.0102, 0.25, 0.3924], ["S", "4c", 0.1508, 0.25, 0.7815], ["S", "4c", 0.3763, 0.25, 0.5677]], "relaxed_in": "r²SCAN", "starting_structure": "a calculated one from the Materials Project"}, "values": {"filled_shells": {"Tb 5d": {"electrons_per_atom": 1.8, "centre_eV": null, "lower_mark_eV": null, "upper_mark_eV": -1.1}, "S 3p": {"electrons_per_atom": 4.7, "centre_eV": -2.26, "lower_mark_eV": -3.9, "upper_mark_eV": -0.7}}, "shares_within_0.3_eV_of_the_valence_band_top_percent": {"S 3p": 91, "Tb 5d": 7, "the rest": 2}, "shares_within_0.3_eV_of_the_conduction_band_bottom_percent": {"Tb 5d": 82, "S 3p": 9, "the rest": 9}, "shares_of_the_highest_filled_state_percent": {"S 3p": 92, "Tb 5d": 6, "the rest": 2}, "shares_of_the_lowest_empty_state_percent": {"Tb 5d": 84, "S 3p": 6, "the rest": 10}}, "ground_state": {"method": "r²SCAN", "program": "our DFT code", "energy_above_hull_meV_per_atom": 5, "magnetic_order_without_4f_moments": "none"}, "notes_on_the_results": {"notes": ["Part of Tb 5d lies far down, among the s bands, which pull its lower mark down to −11.8 eV, and can pull its centre too, which comes out at −3.59 eV, so neither is given as a value.", "The remaining notes are on the crystal's structure and ground state.", "The crystal lies 5 meV per atom above another structure of this formula, one from the Materials Project in space group Pnma too but with its atoms arranged differently.", "At its size, the gap in r²SCAN is typically 20 to 40% too narrow, by our tests, and can be under half the real one."]}, "run_times": {"this_property": ["Our DFT code, r²SCAN single point with density of states (20 atoms, 84 k-points, 448-point k-mesh for the density of states): 66 s on 16 vCPUs (AMD EPYC)."]}}